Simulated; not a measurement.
{"formula": "YRhPdZn", "space_group": "F-43m", "property": "orbital make-up of the electronic states", "method": {"name": "r²SCAN, with Löwdin's projections of the states", "program": "our DFT code", "known_error": "In our tests on 61 crystals, our DFT code and VASP agreed within 0.05 eV on a centre and 1 point on a share nine times in ten, but another choice of orbitals often changes a share by 10 to 60% of itself, and typically moves a centre by 0.1 eV, or by 0.3 for an early metal's d and 0.7 for a metal's p."}, "notes": ["Our DFT code projects the states on free atoms' orbitals, made orthogonal by Löwdin's method, and our own script averages over energy, so counts and shares are approximate.", "A shell's centre is the mean energy of the middle 80% of its filled states, over all its element's atoms, and its marks are the means around their 10% and 90% points. Its count includes its share of the bonds, so a formally empty shell has one too.", "In our tests against measurement (in arXiv:1505.05245 and arXiv:2007.11150), r²SCAN put the d states of Zn and Cd 1.6 to 3.2 eV too high.", "Energies are from the Fermi level, and states are counted down to −12 eV, or −17 for Y 4d and Zn 3d. A shell may have gaps between its marks, so its centre is a mean and needn't be a level. Weight in a distant band can pull a mark far out, and the centre too.", "Densities of states are of both spins, and are converged to about 5%, except beside narrow peaks and in dips. Those at the Fermi level are averaged over about 0.1 eV, so beside a steep edge they take in its tail.", "The rest of the states lies in shells that aren't named, such as most elements' outer s, or in no orbital, as between the atoms. Most metals' empty p shells aren't projected on, so their neighbours' counts and shares take in part of that weight.", "The d shell of Y is wide enough to take in part of the neighbours' states, so its weight in the filled states and at the Fermi level can be too high."], "structure": {"cell": {"a": 6.476}, "sites": [["Y", "4a", 0, 0, 0], ["Rh", "4c", 0.25, 0.25, 0.25], ["Pd", "4d", 0.75, 0.75, 0.75], ["Zn", "4b", 0.5, 0.5, 0.5]], "relaxed_in": "r²SCAN", "starting_structure": "a calculated one from the Alexandria database"}, "values": {"filled_shells": {"Y 4d": {"electrons_per_atom": 2.2, "centre_eV": -3.1, "lower_mark_eV": -5.6, "upper_mark_eV": -0.7}, "Rh 4d": {"electrons_per_atom": 8.6, "centre_eV": -2.4, "lower_mark_eV": -4.1, "upper_mark_eV": -1.5}, "Pd 4d": {"electrons_per_atom": 9.3, "centre_eV": -3.67, "lower_mark_eV": -4.7, "upper_mark_eV": -2.3}, "Zn 3d": {"electrons_per_atom": 10.0, "centre_eV": -7.32, "lower_mark_eV": -7.4, "upper_mark_eV": -7.2}}, "states_at_the_fermi_level_per_eV_per_atom": 0.54, "mean_states_per_eV_per_atom_in_ranges_from_the_fermi_level": {"−1.5 to 0 eV": 0.37, "−0.3 to 0 eV": 0.26, "0 to 0.3 eV": 0.67, "0 to 1.5 eV": 0.55}, "shares_at_the_fermi_level_percent": {"Y 4d": 24, "Rh 4d": 23, "Pd 4d": 13, "the rest": 39}, "states_at_the_fermi_level_per_eV_per_atom_of_its_element": {"Y 4d": 0.52, "Rh 4d": 0.49, "Pd 4d": 0.29, "Zn 3d": 0.008}}, "ground_state": {"method": "r²SCAN", "program": "our DFT code", "energy_above_hull_meV_per_atom": 71, "magnetic_order": "none"}, "notes_on_the_results": {"notes": ["Within 1.5 eV of the Fermi level the density of states, per eV and atom and averaged over about 0.1 eV, is highest (0.68) at the lower end of that range. Within 1.5 eV of the Fermi level it is lowest (0.19) at −0.35 eV."]}, "run_times": {"this_property": ["Our DFT code, r²SCAN single point with density of states (4 atoms, 10×10×10 k-mesh, 18×18×18 k-mesh for the density of states): 26 s on 4 vCPUs (Intel Xeon)."]}}